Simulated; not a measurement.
{"formula": "LiSrGdS3", "space_group": "C2/m", "property": "effective masses", "method": {"name": "r²SCAN without spin–orbit coupling or phonons, as the bare bands' conductivity masses, averaged over each edge's carriers at 300 K", "program": "The DFT code and BoltzTraP2 26.3.1", "known_error": "We have no test on magnets, whose masses depend strongly on the functional."}, "notes": ["A carrier's mass is the harmonic mean over directions.", "The distance to the next band is the least at one k-point, among the states within 0.1 eV of the edge.", "Spin–orbit coupling on its heavy atoms can change the masses markedly.", "The moments are held in their order, which a real crystal may have lost at 300 K. Another order, even of nearly the same energy, can halve or double a heavy mass.", "Coordinates of k are in the reciprocal axes of the conventional cell.", "The remaining notes are on the crystal's structure and ground state.", "The gap in r²SCAN is typically 20 to 30% too narrow, by our tests.", "r²SCAN can choose the wrong magnetic order, or give one to a crystal that really has none."], "values": {"electron_mass_mₑ": 0.46, "electron_masses_by_direction_mₑ": {"along b": 0.31, "along c": 0.43, "normal to the bc plane": 1.1}, "electron_density_of_states_mass_mₑ": 0.51, "effective_density_of_conduction_states_at_300_K_per_cm3": 9.2e+18, "conduction_bottom_at": "zone-boundary point k = (1, 0, 0)", "distance_to_the_next_conduction_band_of_its_spin_eV": 0.8, "hole_mass_mₑ": 1.5, "hole_masses_by_direction_mₑ": {"at 18° from [101]": 0.73, "at 20° from [10−1]": 2.6, "along b": 5.0}, "hole_density_of_states_mass_mₑ": 2.9, "effective_density_of_valence_states_at_300_K_per_cm3": 1.2e+20, "valence_top_at": "zone-boundary point k = (1, 0, −0.5)", "distance_to_the_next_valence_band_of_its_spin_eV": 0.08}, "structure": {"cell": {"a": 17.068, "b": 3.995, "c": 8.344, "beta": 104.28}, "sites": [["Li", "4i", -0.0003, 0, 0.7006], ["Sr", "4i", 0.3667, 0, 0.9348], ["Gd", "4i", 0.3344, 0, 0.4103], ["S", "2a", 0, 0, 0], ["S", "2d", 0, 0.5, 0.5], ["S", "4i", 0.1669, 0, 0.3581], ["S", "4i", 0.1751, 0, 0.8175]], "relaxed_in": "r²SCAN", "starting_structure": "a calculated one from the Open Quantum Materials Database"}, "ground_state": {"method": "r²SCAN", "program": "dft", "energy_above_hull_meV_per_atom": 0, "magnetic_order": "antiferromagnetic"}, "run_times": {"this_property": ["r²SCAN single point with band energies, 6 runs (12 atoms, 160 k-points, spin-polarised): from 15 s (bands at 117 k-points) to 59 s (bands at 262 k-points) on 16 vCPUs, summing to 3.5 min.", "BoltzTraP2, band interpolation and Boltzmann transport (12 atoms, 10 bands, 697 irreducible k-points): 34 s on 4 vCPUs (AMD EPYC).", "Together these used 58 vCPU-minutes."]}}